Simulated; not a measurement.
{"formula": "Ag4RhF7", "space_group": "F-43m", "property": "surface energy and band edges", "of": {"face": "(1 1 1)", "terminations": ["half a plane of Ag, with F at 0.77 Å beneath it as cut", "half a plane of Ag, with 3 F at 2.23 Å beneath it as cut"]}, "method": {"name": "r²SCAN on a slab", "program": "dft"}, "notes": ["The cut leaves half of one plane on each side, and a face that ends in a whole plane can have very different values.", "The cut breaks 15.1 Ag–F (2.30 to 2.32 Å) bonds per nm², for the two new faces together.", "The slab's two sides differ, so its energy and stress are their means, and any pair of numbers is in the order of the terminations.", "The slab is bare and stoichiometric. A learned potential (PET-OMat) chose its cut and starting positions, from which r²SCAN relaxed it, with its middle held.", "The remaining notes are on the crystal's structure and ground state.", "r²SCAN puts Cu's and Ag's filled d levels too high, so such a compound's gap is typically 1 to 2 eV too narrow, and can close."], "caution": "Some of these results are doubtful; see the notes after them.", "values": {"mean_surface_energy_J_per_m2": null, "ionisation_energy_eV": null, "electron_affinity_eV": null}, "structure": {"cell": {"a": 9.595}, "sites": [["Ag", "16e", 0.3894, 0.3894, 0.3894], ["Rh", "4a", 0, 0, 0], ["F", "4c", 0.25, 0.25, 0.25], ["F", "24f", 0.2072, 0, 0]], "relaxed_in": "r²SCAN", "starting_structure": "a calculated one, made by putting other elements into a structure from the Materials Project or the Crystallography Open Database and relaxing it with the learned potential PET-OMat", "slab": {"atoms": 72, "thickness_A": 16.6, "surface_cell": {"a": 6.78, "b": 11.75, "gamma": 90.0}}}, "ground_state": {"method": "r²SCAN", "program": "dft", "energy_above_hull_meV_per_atom": 108, "magnetic_order": "none"}, "notes_on_the_results": {"notes": ["More than 3.5 Å below the face, neighbouring atoms move 1.2 Å against each other as the slab relaxes, so it may no longer be a piece of this crystal. So its figures are unreliable, and none is given as a value."], "on_the_method": {"known_error": "None applies, since it gives no value."}}, "run_times": {"this_property": ["The learned potential PET-OMat, first guess at the structure, which DFT may not use (12 atoms): 13 s on 4 vCPUs (Intel Xeon).", "The learned potential PET-OMat, screening and relaxations of candidate slabs, 4 runs (at most 128 atoms): from 3.3 min (1 face) to 10 min (8 faces) on 16 vCPUs, summing to 24 min.", "r²SCAN relaxation in a fixed cell, 10 runs (cell with vacuum): from 45 s (36 atoms, 12 k-points, 7 steps) to 33 min (192 atoms, 8 k-points, 25 steps) on 16 vCPUs (AMD EPYC), summing to 70 min.", "r²SCAN single point, 22 runs: from 7 s (12 atoms, 160 k-points) to 12 min (192 atoms, 18 k-points, cell with vacuum) on 16 vCPUs, summing to 61 min.", "r²SCAN single point, 5 runs: from 31 s (12 atoms, 150 k-points) to 4.8 min (12 atoms, 960 k-points) on 4 vCPUs (Intel Xeon), summing to 10 min.", "r²SCAN single point with band energies, 2 runs (bands at 14 k-points, cell with vacuum): 97 s (60 atoms, 15 k-points) and 3.2 min (72 atoms, 40 k-points) on 16 vCPUs.", "r²SCAN single point with band energies (192 atoms, 18 k-points, bands at 9 k-points, cell with vacuum): 10 min on 32 vCPUs (AMD EPYC).", "r²SCAN single point with band energies, 2 runs (12 atoms, bands at 1 k-point): 12 s (4×4×4 k-mesh) and 13 s (5×5×5 k-mesh) on 4 vCPUs (Intel Xeon).", "HSE06 single point (12 atoms, 4×4×4 k-mesh): 20 s on 16 vCPUs (AMD EPYC).", "Together these used 49 vCPU-hours.", "These runs were for 7 cuts of its faces together."]}}